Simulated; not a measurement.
{"formula": "TaMo2O6", "space_group": "P4_2nm", "property": "piezoelectric response", "method": {"name": "r²SCAN+U (U = 2.7 eV on Mo), from the Berry phases and stresses of strained cells, the Born charges and the vibrations at Γ, at 0 K", "program": "dft", "known_error": "In our tests of r²SCAN on three crystals like wurtzite, d₃₃ was 2 to 20% from the measured one, and a soft crystal's coefficients, or those whose electrons' and atoms' parts largely cancel, can be much further off; none of those tests was on a magnet."}, "notes": ["The values leave out spin–orbit coupling.", "The remaining notes are on the crystal's structure and ground state.", "The gap in r²SCAN+U may be too narrow, but a U on Mo or W can also open a gap in a crystal that is really a metal.", "r²SCAN+U can choose the wrong magnetic order, or give one to a crystal that really has none.", "With a U, an order of the d orbitals can distort a crystal far more than it really does."], "caution": "The crystal's structure or ground state is in some doubt; see the notes after the results.", "structure": {"cell": {"a": 4.763, "c": 9.396}, "sites": [["Ta", "2a", 0, 0, 0], ["Mo", "2a", 0, 0, 0.3331], ["Mo", "2a", 0, 0, 0.664], ["O", "4c", 0.1898, 0.1898, 0.1588], ["O", "4c", 0.2012, 0.2012, 0.8394], ["O", "4c", 0.2064, 0.2064, 0.4931]], "relaxed_in": "r²SCAN+U (U = 2.7 eV on Mo)", "starting_structure": "a calculated one from the Alexandria database"}, "values": {"largest_longitudinal_e_C_per_m2": null, "largest_longitudinal_d_pC_per_N": null, "largest_shear_d_pC_per_N": null, "size_of_hydrostatic_d_pC_per_N": null, "largest_longitudinal_g_mV_m_per_N": null, "largest_thickness_coupling_k2_percent": null, "largest_shear_thickness_coupling_k2_percent": null, "largest_clamped_film_e31f_C_per_m2": null, "largest_harvesting_figure_GPa": null, "e_C_per_m2": null, "d_pC_per_N": null}, "ground_state": {"method": "r²SCAN+U", "program": "dft", "energy_above_hull_meV_per_atom": 16, "magnetic_order": "antiferromagnetic"}, "notes_on_the_results": {"notes": ["No reliable coefficients were found. A vibration at Γ is imaginary, at 209i cm⁻¹, so in r²SCAN+U the crystal would distort, unless zero-point motion or heat holds it. The response to a strain is given only at a minimum. That vibration's kinetic energy is 76% O, 13% Ta and 11% Mo. Moving the atoms along the vibration at 209i cm⁻¹ would lower the space group to Cm or Pc, or further, depending on how its components are combined.", "The remaining notes are on the crystal's structure and ground state.", "The crystal's relaxation began in space group P4_2/mnm with 18 atoms in the primitive cell, and didn't keep that symmetry.", "A U works against bonds between atoms of Mo or W, and favours moments in their place: in our tests with r²SCAN, it removed the pairs of MoO₂'s measured structure, and took the real La₂Mo₂O₇ from 9 to 67 meV per atom above the hull. Here such atoms have moments and lie near enough to bond, so those moments, the structure and any gap may be false, and the crystal may seem more stable than it is."]}, "run_times": {"this_property": ["r²SCAN+U finite-difference Γ-point phonons with their ground state (18 atoms, 100 k-points, spin-polarised): 16 min on 16 vCPUs (AMD EPYC).", "r²SCAN+U single point with Berry-phase polarisation, 22 runs (18 atoms, 256 k-points, spin-polarised): 83 s to 3.2 min each on 16 vCPUs (AMD EPYC), summing to 49 min.", "HSE06 single point (18 atoms, 75 k-points, spin-polarised): 3.4 min on 16 vCPUs (AMD EPYC).", "HSE06 DFPT permittivity and Born charges with their ground state (18 atoms, 75 k-points, 256-point k-mesh for the field's response in a reduced basis, 18-point k-mesh for the exact exchange in that response, spin-polarised): 57 min on 32 vCPUs (AMD EPYC).", "Together these used 48 vCPU-hours."]}}